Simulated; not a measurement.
{"formula": "K3Mg2US6", "space_group": "C2/m", "property": "band gap", "method": {"name": "HSE06, without phonons or spin–orbit coupling", "program": "dft", "known_error": "We have no test on such magnets, and in our tests on four magnetic dioxides of actinides HSE06 missed the measured gap by 0.3 eV on average."}, "notes": ["The least direct gap is taken within one spin.", "HSE06's band edges were sought on its k-mesh, at points where the ground state's bands lie at or near their edges, and where its own levels pointed to a narrower gap. So a place that symmetry doesn't fix is usually taken from those bands, and is only rough.", "Spin–orbit coupling, which is left out, splits a partly filled f shell, and may change this gap markedly.", "Coordinates of k are in the reciprocal axes of the conventional cell.", "The remaining notes are on the crystal's structure and ground state.", "A partly filled 5f shell has several states in r²SCAN, and a calculation can end in one that is up to 0.1 eV per atom above the lowest, with another gap and another ranking of the magnetic orders.", "The ground state's moments on uranium are the spins alone, without the orbital moments that spin–orbit coupling brings. The real moments on uranium, and their order, may be quite different, or they may vanish.", "r²SCAN puts the filled 5f levels of uranium too high and the empty ones too low, so the real gap may be much wider than r²SCAN's.", "r²SCAN can choose the wrong magnetic order, or give one to a crystal that really has none."], "caution": "The crystal's structure or ground state is in some doubt; see the notes after the results.", "structure": {"cell": {"a": 6.729, "b": 11.659, "c": 7.631, "beta": 107.04}, "sites": [["K", "2a", 0, 0, 0], ["K", "4g", 0, 0.3305, 0], ["Mg", "4h", 0, 0.1664, 0.5], ["U", "2d", 0, 0.5, 0.5], ["S", "4i", 0.2355, 0, 0.6963], ["S", "8j", 0.2304, 0.3349, 0.6954]], "relaxed_in": "r²SCAN", "starting_structure": "a calculated one from the Alexandria database"}, "values": {"band_gap_eV": 2.82, "gap_type": "indirect", "valence_top_at": "near k = (0.33, 1, 0)", "conduction_bottom_at": "zone-boundary point k = (0, 0, 0.5)", "least_direct_gap_eV": 2.94, "least_direct_gap_at": "near k = (0.33, 1, 0)", "band_gap_with_spin_orbit_eV": null}, "ground_state": {"method": "r²SCAN", "program": "dft", "energy_above_hull_meV_per_atom": 4, "band_gap_eV": 1.54, "band_gap_with_spin_orbit_eV": 1.3, "magnetic_order": "ferromagnetic", "kind_of_order_is_decided_in_this_method": false}, "notes_on_the_results": {"notes": ["Both edges belong to the majority spin.", "HSE06 with spin–orbit coupling isn't set up here for magnets. The change that the coupling makes in r²SCAN would leave a gap of 2.58 eV, but what it does to this partly filled shell there needn't hold in HSE06.", "The remaining notes are on the crystal's structure and ground state.", "The magnetic order is undecided, since the lowest states are too close to rank with confidence."]}, "run_times": {"this_property": ["HSE06 single point with band energies, 2 runs (12 atoms, 3×3×3 k-mesh, bands at 9 k-points, spin-polarised): 2.9 to 3.5 min each on 16 vCPUs (Intel Xeon).", "PBEsol+U single point, 2 runs (12 atoms, 12 k-points, spin-polarised): 9 to 15 s each on 4 vCPUs (Intel Xeon).", "PBEsol+U search for the lowest filling of the orbitals (12 atoms, 12 k-points, spin-polarised, light settings): 61 s on 4 vCPUs (Intel Xeon).", "Together these used 1.8 vCPU-hours."]}}